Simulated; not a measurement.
{"formula": "Gd3AuO6", "space_group": "P-1", "property": "magnetic ordering temperature, exchange couplings and magnons", "method": {"name": "r²SCAN fit to collinear orders' energies, with a classical Monte Carlo", "program": "The DFT code and UppASD 6.0.2", "known_error": "Our tests had too few crystals with such spins to give its error."}, "notes": ["These values belong to the calculated collinear order, which may well not be the real one, and another order would have others.", "The couplings are from the energies of collinear orders, with the relaxed crystal held. 27 runs were made, in cells of up to 20 atoms. The k-meshes have 32 to 72 points.", "The model leaves out anisotropy, which can hold a collinear order against a small gain.", "The Curie–Weiss temperature is much rougher than an ordering temperature, and can have the wrong sign where couplings compete.", "A coupling's neighbours are the number of such pairs that an atom of its first site has, on average.", "With the same couplings, quantum spins S would have mean-field and Curie–Weiss temperatures (S + 1)/S times as large as these classical ones.", "The model leaves out the spins' dipolar energy, which matters where they order at a few kelvin.", "An element's sites are numbered as they come in the structure.", "The values leave out spin–orbit coupling.", "The remaining notes are on the crystal's structure and ground state.", "The gap in r²SCAN is typically 20 to 30% too narrow, by our tests.", "r²SCAN can choose the wrong magnetic order, or give one to a crystal that really has none."], "caution": "Some of these results are doubtful; see the notes after them.", "structure": {"cell": {"a": 3.665, "b": 5.588, "c": 7.062, "alpha": 90.45, "beta": 102.84, "gamma": 91.15}, "sites": [["Gd", "1a", 0, 0, 0], ["Gd", "2i", 0.3898, 0.4708, 0.7346], ["Au", "1b", 0, 0, 0.5], ["O", "2i", 0.1277, 0.7955, 0.2918], ["O", "2i", 0.1587, 0.3059, 0.3876], ["O", "2i", 0.4811, 0.7438, 0.9759]], "relaxed_in": "r²SCAN", "starting_structure": "a measured one from the Crystallography Open Database"}, "values": {"neel_temperature_K": null, "mean_field_temperature_K": null, "curie_weiss_temperature_K": -20, "model_keeps_the_order": false, "magnon_bandwidth_meV": null, "mean_spins_with_what_they_induce_μB": {"Gd1": 7.0, "Gd2": 7.0}, "chief_couplings": [{"pair": "Gd2–Gd2", "distance_Å": 3.6, "neighbours": 1, "spins": "opposed", "J_meV": -0.54}, {"pair": "Gd2–Gd2", "distance_Å": 3.67, "neighbours": 1, "spins": "opposed", "J_meV": -0.91}, {"pair": "Gd2–Gd2", "distance_Å": 3.67, "neighbours": 2, "spins": "opposed", "J_meV": -0.43}, {"pair": "Gd2–Gd2", "distance_Å": 3.89, "neighbours": 1, "spins": "parallel", "J_meV": -0.47}, {"pair": "Gd2–Gd2", "distance_Å": 6.36, "neighbours": 1, "spins": "opposed", "J_meV": -0.08}, {"pair": "Gd1–Gd1", "distance_Å": 3.67, "neighbours": 2, "spins": "opposed", "J_meV": -1.03}, {"pair": "Gd1–Gd1", "distance_Å": 5.59, "neighbours": 2, "spins": "parallel", "J_meV": -0.05}, {"pair": "Gd1–Gd2", "distance_Å": 3.69, "neighbours": 2, "spins": "opposed", "J_meV": -0.71}, {"pair": "Gd1–Gd2", "distance_Å": 3.73, "neighbours": 2, "spins": "parallel", "J_meV": -0.61}, {"pair": "Gd1–Gd2", "distance_Å": 3.88, "neighbours": 2, "spins": "parallel", "J_meV": -0.28}, {"pair": "Gd1–Gd2", "distance_Å": 3.95, "neighbours": 2, "spins": "opposed", "J_meV": -0.27}, {"pair": "Gd1–Gd2", "distance_Å": 5.68, "neighbours": 2, "spins": "opposed", "J_meV": 0.02}]}, "ground_state": {"method": "r²SCAN", "program": "dft", "energy_above_hull_meV_per_atom": 0, "magnetic_order": "antiferromagnetic"}, "notes_on_the_results": {"notes": ["They are fitted to E = −Σ J e·e over pairs of unit vectors, so a positive J favours parallel spins. There are 16 couplings, out to 6.4 Å, which take in those of longer bonds. Of the couplings, 4 are too small to tell from none, and taken as none. The fit has no separate term for 3 bonds within that reach. The fit misses the energies by 0.01 meV per spin, where those energies span 3.6 meV per spin.", "All of one atom's couplings add up to: Gd1 +2.08, Gd2 +1.98 meV. In such a sum each counts as positive where it favours this order. In the model, parallel spins lie 3.5 meV per spin above this order, with the structure held.", "Cooled in UppASD, the model ends in a spiral or canted state, 0.10 meV per spin below this order. That gain is 8.8% of the cooled state's energy. In that state the Gd1–Gd2 pairs at 3.73 Å that are parallel in this order have a mean cosine of +0.21, and the Gd2–Gd2 pairs at 3.89 Å that are parallel in this order have a mean cosine of −0.33.", "In a classical Monte Carlo (UppASD) the cooled state orders at 3.2 K, against 8.5 K in mean field. Since that state isn't the collinear order that was calculated, neither of its temperatures is given as a value."]}, "run_times": {"this_property": ["r²SCAN single point, 24 runs (20 atoms, spin-polarised): from 10 s (36 k-points) to 16 s (40 k-points) on 16 vCPUs (AMD EPYC), summing to 5.2 min.", "r²SCAN single point, 3 runs (10 atoms, 72 k-points, spin-polarised): 17 to 26 s each on 4 vCPUs (AMD EPYC), summing to 60 s.", "UppASD, classical Heisenberg Monte Carlo temperature scan with the model's ground state (6 spins and 36 couplings per cell, supercells of some thousands of spins): 19 s on 16 vCPUs (Intel Xeon).", "Together these used 93 vCPU-minutes."]}}